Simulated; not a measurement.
{"step": "CH3C(CH)C(CH3)CHO* → CH3C(C)C(CH3)CHO* + H*", "face": "Ru(10-15)", "about": "Part of a network of reactions for the thermal atomic layer deposition of Ru on itself. The slab was cut from the crystal at rev-vdW-DF2's lattice (a = 2.711, c = 4.276 Å), and is 7.2 Å thick, with its lowest 50% of atoms held. It has narrow (0001) terraces, between steps of both close-packed sorts. In rev-vdW-DF2's tests of this slab with Cl, CO and an adatom, a finer k-mesh than the energies' moved an energy of adsorption by up to 0.01 eV (0.6%), a wider cell (where the site was the same) by 0.01 eV (0.6%), and more held layers by 0.13 eV (7.0%), where the percentages are of those energies' mean size.", "method": "Plane-wave PAW DFT in our DFT code. rev-vdW-DF2 made the structures and vibrations, from starts that learned potentials proposed, and r²SCAN+rVV10, optB88-vdW and RPBE are single points on those structures. optB88-vdW is close kin to rev-vdW-DF2, so their agreement shows little, and RPBE has no dispersion, so it binds large fragments too weakly. A star marks what is adsorbed. Each fragment is alone in its cell on a clean face, where a film that grows is crowded and rough. Energies are electronic, with no zero-point energy unless they say so. The slab is Ru80, with its lowest 40 atoms held, in a cell of 1.35 nm² by 25 Å, with a dipole correction. Its k-mesh is 2×2 shifted for structures and 3×3 for energies, which are extrapolated from a Gaussian smearing of 0.2 eV. Each energy had a search for lower electronic states. rev-vdW-DF2's also tested for a magnet, and the other methods have spin only where it found one. Wavenumbers are with the slab held still, so by the reduced mass the stretch of a bond to one of its atoms is too low, by up to about half where that atom is much the lighter. Reactants and products are each at their lowest found, and apart, from runs that aren't among those timed here. Atoms count as bonded within 1.22 times the sum of their covalent radii plus 0.1 Å, and hollows of different stacking aren't told apart.", "search": "The learned potential PET-MAD began 18 scans and 40 guesses with the bonds half made, and refined the lowest, which it also tried at 24 other places. Another learned potential climbed from 32 copies of the lowest tops. DFT tried 3 of the lowest paths, and a lower one may exist. Moves between sites and conformers are taken to be faster than the step. One calculator jumped between all these structures, which is the likely cause of any warning on its trajectory's energy.", "known_errors": ["Against 15 barriers of small molecules on Ru, Rh, Ir and NiAl, derived from measurements (three are those of functionals that match molecular beams, one of them RPBE), the mean absolute error was 0.41 eV (46% of the mean size) in rev-vdW-DF2, 0.50 (55%) in r²SCAN+rVV10, 0.35 (39%) in optB88-vdW and 0.16 (18%) in RPBE. On average rev-vdW-DF2 put the 7 from the gas 0.56 eV (77%) too low, the 5 splittings on the surface 0.29 eV (31%) too low and the 3 recombinations 0.28 eV (22%) too high. In rev-vdW-DF2, 29 differences between them of over 0.2 eV (0.87 on average) were 58% off, and 86% had the right sign. So rev-vdW-DF2 missed our pass mark (0.2 eV and 25%, with differences under 50% off and 85% right in sign). RPBE met it. Trends between faces are barely tested. No measured case had a halogen, a precursor or a large ligand, or was on Mo or a silicide.", "A random 162 steps were searched again on PET-MAD alone, about three times as hard and from another seed. In rev-vdW-DF2 its top was over 0.1 eV lower (about 14% of a typical barrier) in 24, and that much higher in 11. Only 10 of the lower ones were converged saddles that lead to the products, and those were at most 0.5 eV lower.", "As a test of the program alone, VASP made r²SCAN+rVV10 single points on the same structures for 1099 steps of smaller fragments without spin. Its barriers differed from our DFT code's by a mean 0.004 eV (0.6% of their mean size), and by at most 0.03."], "outcome": "The top is a saddle that was converged on DFT's forces, with a negative curvature along its mode. DFT relaxations from its two sides gave the structures before and after it. Those could stop at 0.05 eV/Å, so either may be a shelf and no true minimum.", "top_above_the_reactants_eV": {"rev-vdW-DF2": 0.12, "r²SCAN+rVV10": 0.08, "optB88-vdW": 0.23, "RPBE": 0.06, "range": "0.17 eV, 139% of their mean size (0.15 eV without RPBE)"}, "reaction_energy_eV": {"rev-vdW-DF2": -0.66, "r²SCAN+rVV10": -0.74, "optB88-vdW": -0.59, "RPBE": -0.75, "range": "0.16 eV, 23% of their mean size (0.15 eV without RPBE)", "signs": "agree"}, "rates": {"about": "By transition-state theory, at kT/h over the highest in free energy of the top and the two sides, with no tunnelling, diffusion or count of equivalent paths. Where two fragments meet, a constant is per site, and is to be multiplied by both coverages. The adsorbate's atoms vibrate harmonically on a rigid slab, with imaginary modes and those under 50 cm⁻¹ raised to that, which understates the entropy of what is loosely bound.", "°C": [200, 300, 400], "forward": {"rev-vdW-DF2_zero_point_change_to_the_top_eV": -0.17, "rev-vdW-DF2_prefactor_over_the_top_at_300_°C_per_s": "1.6e+13", "log10_rate_constant_per_s": {"rev-vdW-DF2": [13.0, 13.1, 13.1], "r²SCAN+rVV10": [13.0, 13.1, 13.1], "optB88-vdW": [12.6, 12.8, 12.9], "RPBE": [13.0, 13.1, 13.1], "range": [0.4, 0.3, 0.2], "range_without_RPBE": [0.4, 0.3, 0.2]}}, "backward": {"rev-vdW-DF2_zero_point_change_to_the_top_eV": -0.02, "rev-vdW-DF2_prefactor_over_the_top_at_300_°C_per_s": "6.8e+12", "log10_rate_constant_per_s": {"rev-vdW-DF2": [4.0, 5.5, 6.6], "r²SCAN+rVV10": [3.2, 4.9, 6.1], "optB88-vdW": [4.3, 5.8, 6.9], "RPBE": [3.1, 4.8, 6.0], "range": [1.2, 1.0, 0.9], "range_without_RPBE": [1.1, 0.9, 0.8]}}}, "in_rev-vdW-DF2": {"apart": {"CH3C(CH)C(CH3)CHO*": "C to 3 Ru; H to 1 Ru; C to 1 Ru (×3); O to 2 Ru", "CH3C(C)C(CH3)CHO*": "C to 3 Ru; C to 2 Ru (×2); C to 1 Ru (×2); H to 1 Ru; O to 1 Ru", "H*": "H to 2 Ru"}, "along_the_path": {"before": {"eV_against_the_top_on_the_structures_mesh": -0.07, "parting_C1–H2_Å": 1.23, "bonded": "C to 3 Ru; H to 1 Ru (×2); C to 2 Ru (×2); C to 1 Ru (×2); O to 1 Ru"}, "top": {"eV_against_the_top_on_the_structures_mesh": 0.0, "parting_C1–H2_Å": 1.5, "bonded": "C to 3 Ru; H to 1 Ru (×2); C to 2 Ru (×2); C to 1 Ru (×2); O to 1 Ru"}, "after": {"eV_against_the_top_on_the_structures_mesh": -0.74, "parting_C1–H2_Å": 3.28, "bonded": "C to 3 Ru; H to 3 Ru; C to 2 Ru (×2); C to 1 Ru (×2); H to 1 Ru; O to 1 Ru"}}, "at_the_top": {"bonds_to_the_slab_Å": {"C1–Ru(s)": [2.06, 2.1, 2.11], "H2–Ru(s)": [1.68], "C3–Ru(s)": [2.37, 2.46], "C4–Ru(s)": [2.47], "H6–Ru(s)": [1.93], "C8–Ru(s)": [2.14], "C13–Ru(s)": [2.37, 2.52], "O15–Ru(s)": [2.02]}, "own_bonds_Å": {"C1–C3": 1.49, "C3–C4": 1.51, "C4–H6": 1.18, "C3–C8": 1.48, "C8–C9": 1.51, "C8–C13": 1.45, "C13–O15": 1.33}, "bader_charge_e": -1.02, "bader_charges_e": {"C1": -0.45, "C3": -0.1, "C4": -0.05, "C8": -0.11, "C9": 0.03, "C13": 0.54, "O15": -1.02}, "work_function_eV": {"clean": 4.87, "with_it": 4.45}, "d_band_centre_of_the_bonded_atoms_when_clean_eV": -1.43, "largest_move_of_a_slab_atom_Å": 0.1, "wavenumbers_cm-1": "700i 101 124 150 189 199 230 241 273 309 322 372 376 421 447 485 535 579 622 747 822 904 943 1001 1013 1035 1118 1177 1210 1271 1301 1345 1360 1384 1433 1437 1502 1811 2089 2882 2912 2966 2999 3036 3042", "structure_Å": "C1 0.00 0.00 0.06; H2 -1.26 -0.13 0.86; C3 0.98 0.17 1.17; C4 0.92 1.47 1.94; H5 1.23 1.36 2.99; H6 1.61 2.36 1.58; H7 -0.07 1.93 1.86; C8 1.72 -0.96 1.77; C9 2.64 -0.75 2.95; H10 3.25 0.17 2.85; H11 2.06 -0.68 3.89; H12 3.32 -1.60 3.04; C13 1.40 -2.31 1.38; H14 0.39 -2.50 0.97; O15 2.09 -3.38 1.75; Ru(s) 0.08 1.44 -1.47; Ru(s) 0.39 -1.32 -1.48; Ru(s) -1.98 -0.17 -0.66; Ru(s) 2.33 1.67 -0.08; Ru(s) 2.70 -1.02 -0.13; Ru(s) 2.92 -3.70 -0.07"}}, "run_times": ["a search for a fragment's poses with the learned potential PET-MAD (95 atoms): 908 s on 16 vCPUs (Intel Xeon).", "a search for a step's saddles with the learned potential PET-MAD (95 atoms): 628 s on 16 vCPUs (AMD EPYC).", "rev-vdW-DF2 search for a saddle and its ends in our DFT code, with the learned potential PET-MAD choosing the steps, 2 runs (95 atoms): 1,074 to 2,012 s each on 16 vCPUs (Intel Xeon).", "rev-vdW-DF2 relaxation of a slab in our DFT code (80 atoms): 45 s on 16 vCPUs (AMD EPYC).", "rev-vdW-DF2 single point on a slab in our DFT code, with a search for lower electronic states, 3 runs (80 to 95 atoms): 31 to 625 s each on 16 vCPUs (AMD EPYC, Intel Xeon).", "r²SCAN+rVV10 single point on a slab in our DFT code, with a search for lower electronic states, 2 runs (80 to 95 atoms): 170 to 531 s each on 16 vCPUs (AMD EPYC, Intel Xeon).", "optB88-vdW single point on a slab in our DFT code, with a search for lower electronic states, 2 runs (80 to 95 atoms): 45 to 79 s each on 16 vCPUs (AMD EPYC).", "RPBE single point on a slab in our DFT code, with a search for lower electronic states, 2 runs (80 to 95 atoms): 39 to 54 s each on 16 vCPUs (AMD EPYC).", "searches for saddles and their ends with a learned potential, and not DFT (95 atoms): 23 s on one shared H100.", "rev-vdW-DF2 force constants of an adsorbate by finite differences in our DFT code, 3 runs (95 atoms): 672 to 1,113 s each on 16 vCPUs (AMD EPYC, Intel Xeon)."]}